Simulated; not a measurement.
{"formula": "Ba2SrMoO6", "space_group": "I4/m", "property": "infrared spectrum", "method": {"name": "r²SCAN, from the harmonic vibrations at Γ and the Born charges", "program": "dft", "known_error": "In our tests of r²SCAN on 200 measured infrared and Raman lines of 41 crystals, half of the frequencies were within 1.6% and nine in ten within 7%, soft ones worst, but no intensity was compared with a measurement."}, "notes": ["By symmetry, the optical modes are 3Ag + 3Bg + 3Eg, seen in Raman spectra alone; 4Au + 5Eu, seen in infrared spectra alone; and Bu, seen in neither.", "Only a few kinds of bond are examined in naming a mode's motion, so it may also stretch others.", "The lines are at their harmonic, transverse frequencies, and a negative one is imaginary. Stability away from Γ wasn't calculated. Intensities are areas, averaged over directions and for a mole of the formula as it's written. A relative one has the largest as 100, and is null where symmetry forbids the line. Brackets give the direction of the field that is absorbed. Only the main shares of the kinetic energy are given.", "The remaining notes are on the crystal's structure and ground state.", "The gap in r²SCAN is typically 20 to 30% too narrow, by our tests."], "caution": "Some of these results are doubtful; see the notes after them.", "values": {"infrared_active_lines": 9, "strongest_line_cm-1": 530, "its_intensity_km_per_mol": 3547, "total_intensity_km_per_mol": 11571, "highest_polar_longitudinal_frequency_cm-1": 702, "lines": [{"frequency_cm-1": -24, "symmetry": "Eg", "relative_intensity": null, "raman_active": true, "kinetic_energy": "O 81%, Ba 19%", "motion": "turns MoO₆ groups"}, {"frequency_cm-1": 92, "symmetry": "Eu (⊥ c)", "relative_intensity": 28, "raman_active": false, "kinetic_energy": "Ba 44%, O 38%"}, {"frequency_cm-1": 104, "symmetry": "Eg", "relative_intensity": null, "raman_active": true, "kinetic_energy": "Ba 81%, O 19%"}, {"frequency_cm-1": 106, "symmetry": "Bg", "relative_intensity": null, "raman_active": true, "kinetic_energy": "Ba 100%"}, {"frequency_cm-1": 126, "symmetry": "Au (∥ c)", "relative_intensity": 9, "raman_active": false, "kinetic_energy": "Ba 50%, O 20%, Mo 16%"}, {"frequency_cm-1": 157, "symmetry": "Eu (⊥ c)", "relative_intensity": 18, "raman_active": false, "kinetic_energy": "O 48%, Sr 47%"}, {"frequency_cm-1": 189, "symmetry": "Ag", "relative_intensity": null, "raman_active": true, "kinetic_energy": "O 100%", "motion": "turns MoO₆ groups"}, {"frequency_cm-1": 191, "symmetry": "Au (∥ c)", "relative_intensity": 25, "raman_active": false, "kinetic_energy": "Sr 64%, O 33%"}, {"frequency_cm-1": 208, "symmetry": "Eu (⊥ c)", "relative_intensity": 12, "raman_active": false, "kinetic_energy": "O 66%, Sr 27%", "motion": "bends MoO₆ groups"}, {"frequency_cm-1": 225, "symmetry": "Bu", "relative_intensity": null, "raman_active": false, "kinetic_energy": "O 100%", "motion": "bends MoO₆ groups"}, {"frequency_cm-1": 315, "symmetry": "Au (∥ c)", "relative_intensity": 31, "raman_active": false, "kinetic_energy": "Mo 59%, O 34%", "motion": "bends MoO₆ groups"}, {"frequency_cm-1": 318, "symmetry": "Eu (⊥ c)", "relative_intensity": 56, "raman_active": false, "kinetic_energy": "Mo 57%, O 37%", "motion": "bends MoO₆ groups"}, {"frequency_cm-1": 396, "symmetry": "Eg", "relative_intensity": null, "raman_active": true, "kinetic_energy": "O 100%", "motion": "bends MoO₆ groups"}, {"frequency_cm-1": 412, "symmetry": "Bg", "relative_intensity": null, "raman_active": true, "kinetic_energy": "O 100%", "motion": "bends MoO₆ groups"}, {"frequency_cm-1": 530, "symmetry": "Eu (⊥ c)", "relative_intensity": 100, "raman_active": false, "kinetic_energy": "O 94%", "motion": "stretches Mo–O antisymmetrically"}, {"frequency_cm-1": 540, "symmetry": "Ag", "relative_intensity": null, "raman_active": true, "kinetic_energy": "O 100%", "motion": "stretches Mo–O antisymmetrically"}, {"frequency_cm-1": 544, "symmetry": "Bg", "relative_intensity": null, "raman_active": true, "kinetic_energy": "O 100%", "motion": "stretches Mo–O antisymmetrically"}, {"frequency_cm-1": 544, "symmetry": "Au (∥ c)", "relative_intensity": 46, "raman_active": false, "kinetic_energy": "O 95%", "motion": "stretches Mo–O antisymmetrically"}, {"frequency_cm-1": 785, "symmetry": "Ag", "relative_intensity": null, "raman_active": true, "kinetic_energy": "O 100%", "motion": "stretches Mo–O symmetrically"}]}, "structure": {"cell": {"a": 6.016, "c": 8.695}, "sites": [["Ba", "4d", 0, 0.5, 0.25], ["Sr", "2a", 0, 0, 0], ["Mo", "2b", 0, 0, 0.5], ["O", "4e", 0, 0, 0.2779], ["O", "8h", 0.2266, 0.3344, 0]], "relaxed_in": "r²SCAN", "starting_structure": "a calculated one from the Open Quantum Materials Database"}, "ground_state": {"method": "r²SCAN", "program": "dft", "energy_above_hull_meV_per_atom": 0, "magnetic_order": "none"}, "notes_on_the_results": {"notes": ["The Born charges, as means over directions and each element's atoms, are 2.74 for Ba, 3.20 for Sr, 7.24 for Mo and −2.65 for O. A line's dipole needn't follow from the mean Born charges, since their principal values run from −4.36 to −1.71 for O.", "The lowest vibration at Γ, at 24i cm⁻¹, is too near zero to tell whether the crystal would distort."]}, "run_times": {"this_property": ["r²SCAN DFPT Γ-point phonons, permittivity and Born charges with their ground state (10 atoms, 5×5×5 k-mesh, further k-points of its own for the field's response): 38 s on 16 vCPUs (Intel Xeon)."]}}